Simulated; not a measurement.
{"formula": "PdSeO4", "space_group": "C2/c", "property": "point defect", "of": {"defect": "O vacancy", "site": ["O", "8f", 0.1766, 0.0809, 0.7827]}, "method": {"name": "HSE06 supercell at one k-point, with the atoms held where r²SCAN left them after a search in PBEsol, and corrected for its size", "program": "VASP 6.6.1, with our DFT code for the band gap and the permittivities, and pydefect 0.10.1 for the correction", "known_error": "Seven anion vacancies' levels were 0.5 eV from measured ones on average."}, "notes": ["In such a compound of Pd, HSE06's gap may be too wide as well as too narrow, and the levels' depths err with it.", "The remaining notes are on the crystal's structure and ground state.", "In our tests on compounds of Rh, Ir, Pd, Pt or Au with oxygen or a halogen, the gap in r²SCAN was typically 30 to 50% narrower than HSE06's, which may itself be too wide."], "caution": "Some of these results are doubtful; see the notes after them.", "structure": {"cell": {"a": 7.961, "b": 5.883, "c": 7.925, "beta": 96.81}, "sites": [["Pd", "4c", 0.25, 0.25, 0], ["Se", "4e", 0, 0.0712, 0.25], ["O", "8f", 0.0186, 0.2311, 0.0799], ["O", "8f", 0.1766, 0.0809, 0.7827]], "relaxed_in": "r²SCAN", "starting_structure": "a calculated one from the Materials Project"}, "values": {"host_band_gap_eV": 3.3, "stable_charges": [0, -1], "further_charges_may_be_stable": true, "transition_levels": [{"charges": "0/-1", "above_valence_band_eV": 2.25, "below_conduction_band_eV": 1.06}]}, "ground_state": {"method": "r²SCAN", "program": "our DFT code", "energy_above_hull_meV_per_atom": 77, "magnetic_order": "none"}, "notes_on_the_results": {"notes": ["Charges from +2 to −2 were calculated, in a supercell of 48 atoms whose images lie 9.9 Å apart. There, at one mean-value k-point, away from Γ, VASP relaxed 13 defect structures with PBEsol, and then, with r²SCAN, the best at each charge that the defect held. A relaxation stops, often at its first step in the second functional, once it is predicted to gain under 4 meV more in the first or 8 meV in the second, and that gain is counted. One that runs out of steps may have up to 50 meV left. The size correction (after Kumagai and Oba) uses a static permittivity of 4.9 to 6.6 by axis. Of two sites it is on the one that is lowest at a charge of +2, by 0.42 eV in PBEsol. Its other charges were started only there, and on another site its levels may differ.", "VASP then ran HSE06 on two of the defect's structures and on the perfect cell, with the atoms held. Those are the states that were stable in r²SCAN or might become so, and the hybrid hasn't tested any other charge. The valence-band top is the perfect cell's highest level, moved by r²SCAN's step from its k-point to the true top, and the gap of 3.3 eV is HSE06's by our DFT code.", "As the Fermi level rises through the gap, the defect's charge goes from 0 to −1. (0/−1) lies 2.25 eV above the valence-band top and 1.06 eV below the conduction-band bottom. No positive state was found to be stable in the gap.", "Counting from the valence-band top, the study from r²SCAN's energies, in the same gap, has (0/−1) at 2.25 eV.", "At a charge of 0, its nearest Se (at first 1.66 Å away) moves about 0.35 Å inwards, and its nearest Pd (at first 2.01 Å away) moves about 0.25 Å inwards. At a charge of −1, with one unpaired electron and 78% of the atoms' spin on one Pd, its nearest Se (at first 1.66 Å away) moves about 0.35 Å inwards, and its nearest Pd (at first 2.01 Å away) moves about 0.3 Å inwards.", "At a charge of −1, HSE06 leaves a force of 0.9 eV/Å, net of any in the perfect cell, on an atom, so that state might gain up to some tenths of an eV by relaxing.", "The study in r²SCAN has these doubts, which the hybrid hasn't tested. At a charge of +2, the Se that has lost its O may regain a fourth bond by sharing an anion from nearby. Two thirds of such vacancies relaxed to that form in our runs, but no starting structure had it, and this one may have missed it. Of eight that missed it and were repeated in a larger supercell, two reached it there, in zircon-type YVO₄ and ScVO₄, and their energies fell by 1.7 and 1.0 eV. So here the energy at +2 may be too high, and a level too low or missing.", "The remaining notes are on the crystal's structure and ground state.", "Learned potentials relaxed some other structures of this formula and put them higher, and DFT didn't calculate them, so one may still be lower."]}, "run_times": {"this_property": ["Our DFT code, r²SCAN single point (12 atoms, 48 k-points): 10 s on 4 vCPUs (Intel Xeon Platinum 8488C).", "Our DFT code, HSE06 single point with band energies (12 atoms, 48 k-points, bands at 6 k-points): 73 s on 16 vCPUs (AMD EPYC).", "Our DFT code, r²SCAN single point with band energies (12 atoms, 108 k-points, bands at 4 k-points): 9 s on 4 vCPUs (AMD EPYC).", "Our DFT code, r²SCAN DFPT Γ-point phonons, permittivity and Born charges with their ground state (12 atoms, 96 k-points, further k-points of its own for the field's response): 41 s on 16 vCPUs (Intel Xeon).", "pydefect, finite-size charge corrections, 13 runs: 2 to 3 s each on 4 vCPUs, summing to 28 s.", "Its runs, timed or not, include those on the perfect crystal, and the semilocal search for the defect's structures."]}}